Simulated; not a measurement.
{"material": "amorphous SiO₂/largely crystalline HfO₂ with an oxide layer of 75% Sr and 25% La", "family": "dipole layers between amorphous silica and largely crystalline hafnia", "design": {"dopant": "La", "codopant": "Sr", "share": 75}, "added_cations_1e14_per_cm2": {"La": 1.81, "Sr": 5.44}, "method": "Learned potentials made this structure. NEP89 quenched the two films, and PET-MAD relaxed them, and then, with every mass set to 25 u, melted the middle of the stack at 5000 K, held it at 3200 K for 4.5 ps, cooled it to 1400 K in 9 ps and then to 100 K, and relaxed it. r²SCAN at 500 eV (PAW, Γ point, dipole correction) then relaxed it for up to 12 steps, towards 0.12 eV/Å. Atoms tagged 0 stayed where the potentials put them, and those tagged 2 moved as one body. The undoped stacks' and crystalline oxides' values were calculated beforehand in the DFT code, with the same PAW files. A threshold shift is the vacuum step of a blank, which is the same stack with a layer of HfO₂, less this stack's.", "check_against_measurements": "This method missed its check: for six elements, differences between mean shifts were 0.32 V off, where 0.25 was allowed and predicting no change gives 0.44. That supports a large change's direction, and not its size. The other quantities are unchecked. Measured with Sr alone, in other stacks: the most negative of five caps of unknown dose (Kirsch et al., Applied Physics Letters, 2008), whose shifts were 0.25 to 0.6 V in size (Sivasubramani et al., VLSI Symposium 2007).", "limits": "There is no silicon channel, gate metal or fixed charge, and the layer was put at the interface by hand. The potentials have no explicit long-range electrostatics. PET-MAD's energies favour large dipoles more than r²SCAN's do, so it probably exaggerates differences between layers. The slab's free faces can set its gap. The melt's height is fixed by an assumed volume for each oxide, which the added thickness mostly repeats.", "note": "This is one small glass. Its step scatters from glass to glass by 0.6 to 1.2 V, depending on the layer, so only the mean of many is a prediction. A state's shares are as the DFT code divides it among the atoms, and another division would give other shares.", "zero_of_the_shifts": "The blank only adds HfO₂ to HfO₂, which should shift nothing, yet its vacuum step lies 0.26 ± 0.05 V from that of the stack with no layer, for an unknown cause. So the zero of these shifts is unsure by about that much, and those from the blank were mostly more negative than the measured ones.", "threshold_shift_of_all_cells_V": {"mean": -1.017, "standard_error": 0.077, "cells": 128, "mean_from_the_stack_with_no_layer": -0.752}, "r2SCAN": {"vacuum_step_hafnia_less_silica_eV": -0.124, "slab_gap_eV": 3.908, "highest_filled_state_shares": {"Si": 0.0, "O": 0.94, "Hf": 0.02, "Sr": 0.02, "La": 0.02}, "lowest_empty_state_shares": {"Si": 0.05, "O": 0.56, "Hf": 0.05, "Sr": 0.21, "La": 0.13}, "threshold_shift_V": -1.404, "largest_force_left_eV_per_angstrom": 0.208, "dopants": {"La": {"effective_coordination_number": 5.2, "oxygen_bond_angstrom": 2.385, "share_of_its_oxygens_on_Si": 0.56, "share_of_its_oxygens_on_Hf": 0.56}, "Sr": {"effective_coordination_number": 5.1, "oxygen_bond_angstrom": 2.495, "share_of_its_oxygens_on_Si": 0.54, "share_of_its_oxygens_on_Hf": 0.5}}, "Si_O_Si_bridges": 43, "oxygens_on_one_Si": 10, "O_O_bonds": 0}, "structure_from_the_learned_potentials": {"cell_angstrom": [10.5, 10.5, 29.0], "elements": "Si O O O O O O O O O Si O Si O O Si Si Si O O O O Si O O O O O Si O O Si O O O Si Si O O O O O O O O Si O Si O O Si Si Si O Si Si Si Si O O Si O O Si O O O Si O O Si O O O Hf Hf Hf O O Hf Hf O O O O Hf O O O Hf O O Hf O O O Hf O O Hf Hf Hf O Hf O O O O Hf O Hf O O O Hf Hf O O O O Hf O Hf O Hf O O O O Hf O O O O O O O Hf O O O O Hf Hf Sr La Sr O O Sr Sr La O O O Sr O O O O Sr", "tags": "10111111100010110000100100100100111111000100100010111111100011001100011121121111111122221112121212122121122122222111212221212212122211211121122211111111111111111", "positions_angstrom": [[6.766, 4.06, 11.302], [1.604, 3.578, 8.441], [9.142, 1.596, 9.344], [0.366, 2.92, 10.749], [6.876, 4.839, 12.662], [8.696, 8.304, 11.824], [9.992, 8.092, 14.19], [6.121, 4.758, 9.974], [4.663, 8.924, 10.475], [5.848, 6.997, 8.804], [1.526, 3.075, 6.908], [8.261, 9.441, 5.177], [9.311, 2.415, 10.712], [1.726, 1.472, 6.842], [2.491, 7.608, 11.728], [2.4, 6.546, 10.476], [8.939, 3.014, 5.823], [4.393, 4.19, 6.85], [9.164, 0.213, 7.3], [5.529, 4.785, 5.791], [4.442, 0.99, 10.331], [5.599, 0.946, 6.005], [9.341, 0.075, 5.682], [1.419, 5.272, 10.57], [7.541, 5.536, 7.361], [2.897, 3.779, 6.244], [3.475, 2.108, 12.611], [0.413, 10.182, 5.42], [8.28, 0.438, 8.62], [5.048, 7.317, 12.534], [4.138, 5.215, 8.083], [7.196, 8.347, 5.809], [5.7, 2.776, 11.48], [8.088, 9.697, 9.657], [2.416, 9.986, 9.852], [9.24, 0.893, 13.414], [1.411, 8.912, 9.162], [4.29, 4.095, 14.267], [1.435, 9.415, 7.66], [3.192, 10.084, 5.772], [8.231, 4.339, 5.12], [8.176, 10.085, 13.631], [5.116, 2.912, 7.546], [6.744, 0.899, 8.335], [8.459, 7.058, 9.517], [7.1, 5.345, 5.801], [7.702, 2.66, 6.846], [7.386, 6.855, 8.305], [2.023, 7.413, 9.168], [7.171, 6.848, 5.121], [1.581, 3.734, 10.041], [5.017, 5.724, 9.336], [4.144, 2.356, 11.171], [8.242, 3.611, 10.769], [4.018, 10.119, 9.57], [8.943, 8.441, 10.245], [8.616, 8.455, 13.467], [1.708, 10.411, 6.404], [7.702, 8.119, 7.338], [9.097, 1.572, 5.031], [3.961, 2.523, 14.133], [8.878, 1.402, 11.906], [4.488, 10.1, 8.001], [6.295, 1.896, 7.144], [10.493, 8.828, 9.924], [0.252, 0.443, 13.55], [5.653, 8.899, 5.827], [4.717, 10.113, 6.392], [10.487, 3.394, 6.334], [3.106, 3.288, 10.396], [4.019, 8.335, 11.909], [3.922, 6.044, 10.447], [4.921, 5.98, 23.969], [1.368, 5.89, 20.298], [5.328, 6.078, 18.531], [6.36, 9.483, 22.442], [10.489, 2.569, 18.758], [4.78, 6.102, 16.54], [7.499, 7.561, 14.187], [8.065, 0.712, 19.812], [2.662, 7.576, 19.863], [3.875, 2.429, 20.018], [6.658, 2.546, 20.337], [6.666, 6.015, 20.262], [2.479, 5.982, 23.918], [1.109, 2.482, 22.437], [10.172, 9.482, 23.968], [5.245, 0.733, 22.151], [9.393, 7.368, 17.918], [5.395, 2.672, 18.691], [9.113, 9.486, 19.736], [10.494, 7.732, 22.154], [5.631, 9.416, 18.377], [5.246, 7.731, 22.155], [6.626, 4.307, 18.327], [10.495, 4.233, 22.153], [3.85, 0.544, 16.296], [2.479, 2.482, 23.91], [9.221, 5.974, 20.033], [9.026, 4.23, 23.546], [6.363, 2.482, 22.447], [8.011, 4.305, 19.843], [10.172, 5.981, 23.968], [8.146, 7.681, 19.704], [3.911, 5.932, 20.088], [5.245, 4.23, 22.154], [2.521, 0.729, 21.955], [4.921, 2.209, 16.856], [1.11, 5.983, 22.442], [2.479, 9.485, 23.915], [3.773, 4.229, 23.543], [7.73, 2.484, 23.924], [7.773, 4.227, 21.962], [6.577, 9.496, 20.258], [2.776, 4.22, 19.903], [0.216, 5.889, 18.431], [7.773, 0.737, 21.962], [1.336, 2.487, 20.369], [7.772, 7.731, 21.961], [4.92, 9.481, 23.966], [3.773, 0.73, 23.54], [9.142, 2.473, 20.204], [6.36, 5.98, 22.444], [6.764, 7.676, 18.186], [3.774, 7.73, 23.544], [7.73, 9.485, 23.915], [1.62, 7.378, 18.23], [2.523, 4.233, 21.956], [1.749, 9.484, 20.183], [9.024, 7.731, 23.545], [10.174, 2.48, 23.966], [10.494, 0.731, 22.15], [5.425, 9.823, 16.389], [1.492, 4.085, 18.341], [4.921, 2.479, 23.969], [4.099, 4.298, 18.321], [5.042, 1.334, 14.468], [2.57, 0.84, 19.776], [7.73, 5.983, 23.917], [1.462, 1.216, 18.148], [6.627, 0.832, 18.402], [2.522, 7.731, 21.96], [1.11, 9.482, 22.441], [9.026, 0.731, 23.545], [0.578, 1.544, 15.661], [2.899, 4.696, 16.333], [9.12, 6.387, 15.703], [8.867, 1.937, 14.566], [0.714, 5.576, 16.371], [5.927, 0.164, 12.512], [0.334, 9.417, 17.922], [5.691, 6.068, 14.197], [3.809, 9.586, 12.864], [2.136, 10.11, 15.921], [4.302, 7.996, 18.809], [7.127, 1.234, 16.05], [3.938, 0.175, 18.425], [2.76, 2.289, 15.228], [9.308, 1.148, 17.897], [9.383, 4.191, 18.204], [1.632, 9.085, 13.794]]}, "structure_after_r2SCAN": {"cell_angstrom": [10.5, 10.5, 29.0], "elements": "Si O O O O O O O O O Si O Si O O Si Si Si O O O O Si O O O O O Si O O Si O O O Si Si O O O O O O O O Si O Si O O Si Si Si O Si Si Si Si O O Si O O Si O O O Si O O Si O O O Hf Hf Hf O O Hf Hf O O O O Hf O O O Hf O O Hf O O O Hf O O Hf Hf Hf O Hf O O O O Hf O Hf O O O Hf Hf O O O O Hf O Hf O Hf O O O O Hf O O O O O O O Hf O O O O Hf Hf Sr La Sr O O Sr Sr La O O O Sr O O O O Sr", "tags": "10111111100010110000100100100100111111000100100010111111100011001100011121121111111122221112121212122121122122222111212221212212122211211121122211111111111111111", "positions_angstrom": [[6.848, 4.029, 11.188], [1.604, 3.578, 8.441], [9.19, 1.543, 9.359], [0.444, 2.916, 10.744], [6.986, 4.878, 12.495], [8.782, 8.3, 11.819], [10.405, 8.047, 14.033], [6.224, 4.711, 9.835], [4.719, 8.863, 10.386], [5.848, 6.997, 8.804], [1.526, 3.075, 6.908], [8.261, 9.441, 5.177], [9.414, 2.367, 10.72], [1.726, 1.472, 6.842], [2.687, 7.596, 11.788], [2.532, 6.544, 10.534], [8.939, 3.014, 5.823], [4.393, 4.19, 6.85], [9.164, 0.213, 7.3], [5.529, 4.785, 5.791], [4.51, 0.946, 10.362], [5.599, 0.946, 6.005], [9.341, 0.075, 5.682], [1.54, 5.267, 10.593], [7.541, 5.536, 7.361], [2.897, 3.779, 6.244], [3.65, 2.173, 12.701], [0.413, 10.182, 5.42], [8.28, 0.438, 8.62], [5.295, 7.461, 12.575], [4.138, 5.215, 8.083], [7.196, 8.347, 5.809], [5.794, 2.763, 11.374], [8.106, 9.687, 9.662], [2.447, 9.996, 9.855], [9.602, 0.873, 13.438], [1.467, 8.901, 9.167], [4.64, 4.113, 14.306], [1.435, 9.415, 7.66], [3.192, 10.084, 5.772], [8.231, 4.339, 5.12], [8.562, 10.052, 13.698], [5.116, 2.912, 7.546], [6.744, 0.899, 8.335], [8.47, 7.049, 9.508], [7.1, 5.345, 5.801], [7.702, 2.66, 6.846], [7.386, 6.855, 8.305], [2.14, 7.424, 9.229], [7.171, 6.848, 5.121], [1.661, 3.726, 10.048], [5.068, 5.691, 9.319], [4.227, 2.314, 11.21], [8.324, 3.535, 10.726], [4.052, 10.104, 9.581], [8.984, 8.426, 10.231], [8.965, 8.423, 13.465], [1.708, 10.411, 6.404], [7.702, 8.119, 7.338], [9.097, 1.572, 5.031], [4.404, 2.514, 14.147], [9.09, 1.364, 11.952], [4.488, 10.1, 8.001], [6.295, 1.896, 7.144], [10.528, 8.784, 9.876], [0.634, 0.47, 13.515], [5.653, 8.899, 5.827], [4.717, 10.113, 6.392], [10.487, 3.394, 6.334], [3.153, 3.198, 10.406], [4.205, 8.373, 11.895], [4.035, 5.971, 10.496], [5.753, 5.973, 24.065], [2.175, 5.9, 20.401], [6.101, 6.07, 18.595], [7.192, 9.476, 22.539], [11.322, 2.561, 18.852], [5.504, 6.06, 16.594], [7.925, 7.524, 14.294], [8.844, 0.704, 19.866], [3.464, 7.574, 19.952], [4.705, 2.46, 20.138], [7.458, 2.495, 20.393], [7.462, 6.015, 20.324], [3.311, 5.975, 24.014], [1.941, 2.475, 22.533], [11.004, 9.474, 24.065], [6.077, 0.726, 22.247], [10.176, 7.403, 18.022], [6.183, 2.639, 18.748], [9.891, 9.474, 19.868], [11.326, 7.725, 22.251], [6.403, 9.408, 18.384], [6.078, 7.724, 22.252], [7.42, 4.267, 18.404], [11.327, 4.226, 22.249], [4.128, 0.598, 16.734], [3.311, 2.475, 24.007], [10.004, 5.972, 20.106], [9.857, 4.223, 23.642], [7.194, 2.474, 22.544], [8.807, 4.283, 19.926], [11.004, 5.974, 24.065], [8.907, 7.682, 19.788], [4.721, 5.939, 20.18], [6.077, 4.223, 22.251], [3.353, 0.722, 22.052], [5.472, 2.183, 16.941], [1.942, 5.975, 22.539], [3.311, 9.478, 24.012], [4.605, 4.222, 23.64], [8.562, 2.477, 24.021], [8.605, 4.22, 22.058], [7.361, 9.514, 20.296], [3.593, 4.24, 20.006], [0.983, 5.898, 18.524], [8.605, 0.73, 22.058], [2.142, 2.47, 20.458], [8.604, 7.724, 22.057], [5.752, 9.474, 24.063], [4.605, 0.723, 23.637], [9.951, 2.449, 20.279], [7.191, 5.973, 22.541], [7.553, 7.677, 18.206], [4.606, 7.723, 23.641], [8.562, 9.478, 24.012], [2.437, 7.334, 18.305], [3.355, 4.226, 22.053], [2.548, 9.486, 20.28], [9.856, 7.724, 23.641], [11.005, 2.473, 24.062], [11.326, 0.724, 22.247], [5.758, 9.888, 16.496], [2.278, 4.112, 18.461], [5.752, 2.472, 24.066], [4.904, 4.294, 18.427], [5.668, 1.521, 14.214], [3.409, 0.858, 19.973], [8.562, 5.976, 24.014], [2.522, 1.296, 18.162], [7.465, 0.823, 18.341], [3.354, 7.724, 22.057], [1.942, 9.475, 22.537], [9.858, 0.724, 23.642], [1.011, 1.588, 15.644], [3.579, 4.656, 16.47], [9.738, 6.494, 15.832], [9.287, 1.929, 14.596], [1.352, 5.558, 16.463], [6.27, 0.086, 12.397], [1.115, 9.415, 18.09], [6.092, 6.094, 14.173], [4.019, 9.698, 12.749], [2.524, 10.092, 16.054], [5.102, 7.983, 18.885], [7.407, 1.153, 15.86], [4.781, 0.152, 18.737], [3.334, 2.178, 15.367], [10.269, 1.084, 18.02], [10.184, 4.152, 18.327], [2.02, 9.129, 13.923]]}, "run_times": ["melt and quench of 2 cells with the learned potential PET-MAD, 64 runs (161 atoms): 2,054 to 5,359 s each on 4 vCPUs (AMD EPYC, Intel Xeon).", "r²SCAN relaxation, 128 runs (161 atoms): 134 to 1,491 s each on 16 vCPUs (AMD EPYC, Intel Xeon).", "HSE06 single point, 4 runs (161 atoms): 350 to 534 s each on 16 vCPUs (AMD EPYC)."]}